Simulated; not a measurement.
{"property": "migration barrier of a dopant or an impurity", "host": "InGaZnO4", "host_structure": "ordered crystalline", "guest": "Ag", "defect": "interstitial Ag", "charge": 2, "unpaired_electrons": 1, "choice_of_charge": "A rough first look in r²SCAN tried the charges +2, +1 and 0, and set aside 0, for which it had no lowest form that held its carriers. This one was taken as the lowest of the rest over part of the gap. It needn't be the stable one at a given Fermi level.", "definition": "The highest point of the lowest path that was found on which the guest can travel without end in at least one direction, counted from the defect's lowest form (a form is a relaxed local minimum), at a fixed charge and spin. As for diffusion in equilibrium, the path needn't pass through that form, though a guest that starts there has to get out of it first. The guest may take a host atom's site while that atom stays beside it (within 3.3 Å for the lowest form, unless the path has a lower one, and about 4.6 Å on the way, or 0.3 Å more in the larger cell). It leaves out the energy to form the defect, and any trapping at others.", "method": "Plane-wave PAW DFT in our DFT code, on the host's r²SCAN lattice, with the supercell fixed and all atoms free. Forms were relaxed from many starts and joined by climbing-image elastic bands, in r²SCAN at 420 eV, in 84 sites with one mean-value k-point. The search then went on from its low forms and hops in 252 sites with one mean-value k-point. In all it took 167 relaxations and 121 bands in r²SCAN. r²SCAN's barrier is from single points on the deciding structures, at 520 eV with 2×2×2 k-points. HSE06's adds to each of those the change from r²SCAN to HSE06 in the 84-site cell, where both relaxed the forms and the bands. HSE06 had no search of its own. The number of unpaired electrons was held, and a path on which it changes could be lower. A charged cell has a uniform background, and no correction, which would nearly cancel in a barrier. There is no zero-point, thermal, spin–orbit or added dispersion term.", "known_errors": "Against measured barriers of interstitials, r²SCAN missed 13 in covalent semiconductors, mostly silicon, by 0.11 eV on average (at worst 0.75 too low); 5 of H, Li and He in TiO₂, SnO₂ and In₂O₃ by 0.42 eV on average (at worst 1.15 too low); and 10 loosely measured ones, most in nitrides, by 0.43 eV on average (at worst 1.15 too low). HSE06 did about as well. None was of a halogen or in HfO₂, ZrO₂ or Al₂O₃, and a measured barrier can include trapping or be along a harder direction. The search can miss a lower form or path. A second one, with other random starts and twice the effort, moved 3 of 97 barriers by over 0.1 eV. VASP, on the same structures, came within 0.02 eV of 18 r²SCAN barriers of closed-shell defects in hosts with a gap, on average, and 0.11 at worst.", "doubts": ["Some of these results are doubtful; see the notes after them."], "migration_barrier_eV": {"r2SCAN": 0.73, "HSE06": 0.76}, "r2SCAN_barrier_is_for_travel": "along [0 1 0]", "directions": {"about": "These are r²SCAN's as relaxed, and those by extent count from form A. Directions and planes are in the conventional cell, and stand for their equivalents, which together may span more dimensions than one path does. All but the lowest had a lighter search, and so are upper bounds.", "r2SCAN_barriers_by_extent_of_travel_eV": {"along [0 1 0]": 0.73, "within the (0 0 1) plane": 0.91}, "if_it_never_rests_on_a_host_site": {"r2SCAN_barrier_eV": 0.65, "from_a_form_whose_r2SCAN_energy_is_eV": 0.08, "which_is": "Ag between the sites. Nearest to the guest are 3 O at 2.03 to 2.15 Å and 1 O at 2.35 Å."}}, "path": {"about": "Structures and energies here are r²SCAN's as relaxed, before the final single points, and energies count from form A. A letter stands for all of a form's copies by symmetry, and a hop may be taken either way. Up to five of the lowest forms are listed, with those on the path. Other atoms than those named may lie well off their sites.", "forms": {"A": {"r2SCAN_energy_eV": 0.0, "is": "Ag 0.5 Å from a site of Zn, with a displaced Zn atom 2.7 Å from it. Nearest to the guest are 4 O at 2.06 to 2.21 Å."}, "B": {"r2SCAN_energy_eV": 0.08, "is": "Ag between the sites. Nearest to the guest are 3 O at 2.03 to 2.15 Å and 1 O at 2.35 Å."}, "C": {"r2SCAN_energy_eV": 0.34, "is": "Ag between the sites. Nearest to the guest are 4 O at 2.02 to 2.35 Å."}, "D": {"r2SCAN_energy_eV": 0.35, "is": "Ag between the sites. Nearest to the guest are 3 O at 2.03 to 2.16 Å and 1 O at 2.52 Å."}, "E": {"r2SCAN_energy_eV": 0.41, "is": "Ag 0.6 Å from a site of Ga, with a displaced Ga atom 2.8 Å from it. Nearest to the guest are 4 O at 2.05 to 2.28 Å."}}, "hops": [{"hop": 1, "between": ["B", "B"], "largest_moves": "Ag by 1.6 Å", "r2SCAN_energies_along_it_eV": [0.08, 0.23, 0.57, 0.73, 0.65, 0.25, 0.08], "is_the_highest": true, "its_moments_or_occupations_change_on_the_way": true}, {"hop": 2, "between": ["B", "B"], "largest_moves": "Ag by 1.7 Å", "r2SCAN_energies_along_it_eV": [0.08, 0.37, 0.62, 0.59, 0.28, 0.08]}], "a_sequence_of_hops_that_repeats": [1, 2], "at_the_highest_saddle": "Nearest to the guest are 4 O at 2.15 to 2.22 Å, 1 O at 2.45 Å, 1 Zn at 2.49 Å, 2 Ga at 2.58 to 2.61 Å and 1 O at 2.68 Å.", "r2SCAN_top_of_the_lowest_path_found_that_passes_through_A_as_relaxed_eV": 1.26}, "r2SCAN_as_relaxed_by_sites_in_the_supercell_eV": {"84": 0.81, "252": 0.73, "84, for the larger cell's form and saddle": 0.8}, "structures": {"about": "The cells are the host's r²SCAN ones. The atoms are those within 4.5 Å of the guest, in Å from it, as r²SCAN relaxed them. The saddle needn't lie beside the lowest form.", "space_group": "P2/m (10)", "conventional_cell_ang": [[5.758, 0.0, 0.0], [0.0, 3.296, 0.0], [-2.003, 0.0, 8.598]], "supercell_ang": [[7.76, 9.887, -8.598], [7.76, -9.887, -8.598], [-9.513, 9.887, -8.598]], "lowest_form": ["Ag 0.00 0.00 0.00", "O -1.42 1.46 0.30", "O 2.02 -0.40 0.17", "O -0.16 -0.34 -2.15", "O -0.33 -0.32 2.16", "O -1.38 -2.17 0.30", "Zn -1.17 -1.86 -1.57", "Zn -0.22 2.99 -0.14", "Zn 1.75 -0.38 2.46", "Ga 2.75 1.33 -0.06", "Ga -1.31 1.35 2.42", "Ga -1.26 -2.02 2.38", "O 1.76 2.93 0.13", "Ga 2.76 -2.09 -0.08", "Ga -3.21 1.30 -0.07", "O 2.68 1.29 -2.00", "O -0.18 2.91 -2.12", "In -1.17 1.31 -3.16", "In 1.79 -0.35 -3.14", "O 2.71 1.30 2.09", "O -0.32 2.94 2.20", "Zn -0.17 -3.79 -0.01", "Ga -3.28 -2.04 0.11", "O -3.10 1.26 -2.01", "O 2.69 -2.02 -2.01", "O 2.71 -2.06 2.11", "O -3.15 1.29 2.15", "O 1.77 -3.69 0.11", "O -4.08 -0.35 0.18", "O -0.24 -3.52 -2.15", "O -3.11 -2.00 -1.91", "Zn 1.66 2.93 2.48", "O -0.31 -3.67 2.19", "O -3.14 -2.01 2.13"], "highest_saddle": ["Ag 0.00 0.00 0.00", "O -1.25 1.67 -0.51", "O 1.96 0.11 -0.91", "O -1.40 -1.59 -0.48", "O 0.70 -1.54 1.43", "O 0.73 1.67 1.63", "Zn 1.97 0.08 1.52", "Ga -1.24 -1.68 1.51", "Ga -1.20 1.77 1.51", "O -2.08 0.05 1.70", "O -0.18 0.00 -2.71", "In 1.03 -1.63 -2.05", "In -2.17 0.05 -1.86", "In 1.04 1.74 -2.20", "O 1.85 -3.18 -0.80", "O 1.83 3.26 -0.82", "Zn 1.78 -3.21 1.19", "Zn 1.78 3.31 1.15", "O 1.69 0.03 3.59", "O -1.03 -1.63 3.50", "O -3.98 0.06 -0.74", "O -1.08 1.73 3.52", "O 3.85 0.05 1.51", "Zn -4.01 0.05 1.23", "In -2.05 -3.25 -1.73", "O -2.07 -3.33 1.62", "O -0.15 -3.23 -2.75", "In 3.88 0.06 -1.74", "O -2.05 3.41 1.58", "Ga 0.77 1.71 3.85", "In -2.04 3.36 -1.71", "Ga 0.78 -1.60 3.95", "O -0.18 3.38 -2.74", "Zn -2.12 0.05 3.92", "O 2.95 -1.59 -2.94", "O -3.02 -1.63 -2.89"]}, "notes_on_the_results": {"doubts": ["In r²SCAN a form with the displaced host atom further from the guest, or the host further rearranged, lies up to 0.2 eV below the lowest compact form. It isn't the zero here, so the barrier may be too low by that much, or the defect may break up before it travels."]}, "warnings_in_any_run_including_those_set_aside": {"cutoff_below_recommended": "The cutoff of 420 eV is below the recommended 500 eV.", "lost_moment": "An atom or the cell lost its initial magnetic moment.", "changed_spin": "The magnetic moment of an atom or the cell changed by 0.2 Bohr magnetons between two SCF runs.", "changed_orbitals": "An atom's p, d or f electrons moved to other orbitals or atoms between two SCF runs.", "neb_electronic_states": "The barrier may be based on energies from two different electronic states.", "neb_end_point": "The last end point is at least 0.050 eV higher than another geometry on the same side of the energy maximum, so the barrier from this end point is underestimated.", "barrier_in_doubt": "The path is highest at an end point, so it has no barrier, to the accuracy of force_tolerance."}, "run_times": ["a first look at one charge, with several r²SCAN relaxations side by side, in our DFT code (85 atoms): 374 s on 16 vCPUs (AMD EPYC).", "a stretch of the search, which is many r²SCAN relaxations and elastic bands, in our DFT code, 4 runs (85 atoms): 3,201 to 6,313 s each on 16 vCPUs (AMD EPYC).", "r²SCAN single point, in our DFT code, 2 runs (85 atoms): 18 to 24 s each on 16 vCPUs (AMD EPYC).", "a stretch of the search, which is many r²SCAN relaxations and elastic bands, in our DFT code, 3 runs (253 atoms): 1,834 to 6,753 s each on 32 vCPUs (AMD EPYC).", "r²SCAN single point, at the higher cutoff and on the finer mesh, in our DFT code, 7 runs (253 atoms): 662 to 995 s each on 16 vCPUs (AMD EPYC).", "relaxations in r²SCAN and then in HSE06, in our DFT code, 2 runs (85 atoms): 183 to 208 s each on 16 vCPUs (AMD EPYC).", "elastic bands in r²SCAN and then in HSE06, with their ends' relaxations, in our DFT code, 5 runs (85 atoms): 824 to 1,394 s each on 16 vCPUs (AMD EPYC).", "HSE06 single point, in our DFT code (85 atoms): 144 s on 16 vCPUs (AMD EPYC)."]}